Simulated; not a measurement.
{"formula": "LaGa2", "space_group": "P6/mmm", "property": "relaxed structure and formation energy", "method": {"name": "r²SCAN", "program": "dft", "known_error": "On alloys and other crystals with few anions or none in our tests, it missed measured formation enthalpies by 0.05 eV per atom and volumes by 1.5% on average."}, "notes": ["A learned potential took the relaxation's first steps, and DFT finished it. No distortion of lower symmetry was looked for, except any that an order of spins or orbitals brings, so the crystal may be unstable against one.", "The hull is built from a list of measured and predicted phases of these elements, in the same method. Most of those were relaxed by a learned potential and then loosely by DFT, which in a few left the potential's cell as it was.", "The states at the Fermi level are averaged over about 0.1 eV.", "The formation energy is relative to double hcp La and α-Ga."], "structure": {"cell": {"a": 4.296, "c": 4.49}, "sites": [["La", "1a", 0, 0, 0], ["Ga", "2d", "1/3", "2/3", 0.5]], "relaxed_in": "r²SCAN", "before_relaxation": {"source": "a measured one from the Crystallography Open Database", "space_group": "P6/mmm", "cell": {"a": 4.309, "c": 4.425}, "sites": [["La", "1a", 0, 0, 0], ["Ga", "2d", "1/3", "2/3", 0.5]]}}, "values": {"formation_energy_eV_per_atom": -0.819, "energy_above_hull_meV_per_atom": 0, "cohesive_energy_eV_per_atom": 4.02, "band_gap_eV": 0.0, "states_at_fermi_level_per_eV_per_atom": 0.45, "unenhanced_sommerfeld_coefficient_mJ_per_K2_per_mol_of_atoms": 1.07, "density_g_per_cm3": 6.44, "volume_Å3_per_atom": 23.92, "magnetic_order": "none", "dimensions_of_bonding": 3, "is_polar": false, "nearest_neighbours_Å": {"Ga–Ga": 2.48, "La–Ga": 3.35}, "neighbours": {"La": "12 Ga at 3.35 Å", "Ga": "3 Ga at 2.48 Å and 6 La at 3.35 Å"}, "lowest_mixture_of_other_formulas": [{"formula": "La3Ga8", "space_group": "Immm", "share_of_atoms": 0.524, "formation_energy_eV_per_atom": -0.727, "structure_is_from": "Alexandria"}, {"formula": "La2Ga3", "space_group": "Cmcm", "share_of_atoms": 0.476, "formation_energy_eV_per_atom": -0.768, "structure_is_from": "Alexandria"}], "energy_above_that_mixture_meV_per_atom": -73}, "measured": ["Measured at an unlisted temperature: a = 4.309 Å and c = 4.425 Å (Zeitschrift für Kristallographie - New Crystal Structures 216, 497, 2001; COD 8101139). The relaxed volume is 0.9% larger.", "The measured enthalpy of formation is −0.717 ± 0.025 eV per atom, by direct synthesis calorimetry, taken here to be of the form with space group P6/mmm (Meschel and Kleppa, Journal of Alloys and Compounds, 2000).", "A measured enthalpy of formation is usually for about 298 K, and from the elements in their standard states. It includes zero-point motion and the heat that the compound and its elements take up from 0 K, which a calculated formation energy leaves out.", "Measured: Sommerfeld coefficient 1.7 mJ/(K²·mol of atoms) (specific heat).", "Measured: band gap 0 eV (a metal, no gap).", "Measured: formation enthalpy -208 kJ/mol (give or take 0.025, by direct synthesis calorimetry).", "Measured: formation enthalpy -207 kJ/mol (298.15 K, liquid gallium solution calorimetry).", "Measured: volume 23.72 Å³/atom (293 K, diffraction).", "Measured: volume 23.71 Å³/atom (diffraction)."], "notes_on_the_results": {"notes": ["Learned potentials relaxed some other structures of this formula and put them higher, and DFT didn't calculate them. The nearest are in space groups Imma and Fd-3m, and are estimated to lie about 115 and 190 meV per atom higher.", "The relaxed crystal is itself among the listed phases, one from the Materials Project, and the Materials Project or the COD lists a sample in its space group.", "No lower state came from starting with parallel or opposed spins."]}, "run_times": {"relaxation_and_ground_state": ["r²SCAN single point, 8 runs: from 1 s (3 atoms, 8×8×8 k-mesh, light settings) to 47 s (6 atoms, 256 k-points, spin-polarised, light settings) on 4 vCPUs, summing to 1.9 min.", "r²SCAN relaxation (3 atoms, 9×9×9 k-mesh, 5 steps): 8 s on 4 vCPUs (AMD EPYC).", "r²SCAN relaxation (3 atoms, 3,840 k-points, 4 steps): 14 s on 16 vCPUs (Intel Xeon).", "r²SCAN single point with band energies (3 atoms, 9×9×9 k-mesh, bands at 236 k-points): 8 s on 4 vCPUs (AMD EPYC).", "Together these used 12 vCPU-minutes."]}}